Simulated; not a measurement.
{"formula": "Ti8ON4", "space_group": "P-4m2", "property": "surface energy and work function", "of": {"face": "(1 0 0)", "terminations": ["Ti4N2, with Ti4ON2 at 2.10 Å beneath it as cut", "Ti4ON2, with Ti4N2 at 2.09 Å beneath it as cut"]}, "method": {"name": "r²SCAN on a slab", "program": "dft", "known_error": "In our r²SCAN tests, work functions were 0.2 eV too low on average and up to 0.7 (37 faces of 16 crystals), and five elements' mean surface energies within 21% of measurement; compounds' are untested."}, "notes": ["The surface stress is rough: in our test on one face of a metal, it went from 0.8 to 1.9 N/m with the mesh and the thickness.", "The cut breaks 44.8 Ti–Ti (2.85 to 3.10 Å), 11.2 Ti–N (2.10 Å) and 2.8 Ti–O (2.10 Å) bonds per nm², for the two new faces together.", "The slab's two sides differ, so its energy and stress are their means, and any pair of numbers is in the order of the terminations.", "The slab is bare and stoichiometric. A learned potential (PET-OMat) chose its cut and starting positions, from which r²SCAN relaxed it, with its middle held. A reconstruction may have been missed, and no other thickness was tried."], "structure": {"cell": {"a": 4.19, "c": 8.52}, "sites": [["Ti", "2e", 0, 0, 0.2495], ["Ti", "2f", 0.5, 0.5, 0.2566], ["Ti", "2g", 0, 0.5, 0.0122], ["Ti", "2g", 0, 0.5, 0.484], ["O", "1a", 0, 0, 0], ["N", "1c", 0.5, 0.5, 0.5], ["N", "1d", 0, 0, 0.5], ["N", "2g", 0, 0.5, 0.2497]], "relaxed_in": "r²SCAN", "starting_structure": "a calculated one, made by putting other elements into a structure from the Materials Project or the Crystallography Open Database and relaxing it with the learned potential PET-OMat", "slab": {"atoms": 39, "thickness_A": 12.6, "surface_cell": {"a": 4.19, "b": 8.52, "gamma": 90.0}}}, "values": {"mean_surface_energy_J_per_m2": 1.7, "work_function_eV": [3.44, 2.88], "mean_tensile_surface_stress_averaged_over_directions_N_per_m": 3.7, "outer_atoms_move_out_from_slab_middle_A": [{"Ti": -0.09, "N": 0.13}, {"Ti": -0.11, "O": 0.1, "N": 0.13}]}, "ground_state": {"method": "r²SCAN", "program": "dft", "energy_above_hull_meV_per_atom": 53, "magnetic_order": "none"}, "run_times": {"this_property": ["The learned potential PET-OMat, first guess at the structure, which DFT may not use (13 atoms): 9 s on 4 vCPUs (Intel Xeon).", "The learned potential PET-OMat, screening and relaxations of candidate slabs, 3 runs (at most 112 atoms): from 41 s (1 face) to 5.2 min (12 faces) on 16 vCPUs (AMD EPYC), summing to 7.7 min.", "r²SCAN relaxation in a fixed cell, 4 runs (cell with vacuum): from 31 s (26 atoms, 81 k-points, 5 steps) to 83 s (39 atoms, 36 k-points, 7 steps) on 16 vCPUs (AMD EPYC), summing to 3.9 min.", "r²SCAN single point, 7 runs: from 15 s (13 atoms, 1,352 k-points) to 67 s (39 atoms, 78 k-points, cell with vacuum) on 16 vCPUs (AMD EPYC), summing to 4.8 min.", "Together these used 4.4 vCPU-hours.", "These runs were for 4 cuts of its faces together."]}}